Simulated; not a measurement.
{"formula": "Tl2GeBrCl3", "space_group": "I4mm", "property": "electric field gradients and quadrupole couplings", "method": {"name": "r²SCAN+rVV10", "program": "dft", "known_error": "In our tests on 74 crystals, 83 quadrupole couplings of various elements lay typically 10% from the measured ones, and within 25% four times in five, though small ones can be far off."}, "notes": ["The gradients are for atoms at rest. Vzz is the tensor's principal value of largest size. A coupling is the size of eQVzz/h, for the isotope's tabulated quadrupole moment Q (Stone, IAEA, INDC(NDS)-0833, 2021). A site's number counts its element's sites in the structure's order.", "Spin–orbit coupling is left out, which can move the gradients at and beside Tl. In our tests it moved some heavy elements' by next to nothing, and Bi's in Bi₂Se₃ by over half.", "We haven't compared a gradient at Tl1 and Tl2 with measurement, so the known error doesn't cover it.", "The remaining notes are on the crystal's structure and ground state.", "Without spin–orbit coupling, the gap in r²SCAN+rVV10 of a halide of Tl or Pb is typically about 10% too narrow."], "values": {"sites": {"Tl1": {"Vzz_1e21_V_per_m2": -13.2, "asymmetry": 0.0}, "Tl2": {"Vzz_1e21_V_per_m2": -4.18, "asymmetry": 0.0}, "Ge": {"Vzz_1e21_V_per_m2": -0.176, "asymmetry": 0.0, "isotope": "73Ge", "quadrupole_coupling_size_MHz": 0.833, "highest_NQR_line_MHz": 0.139}, "Br": {"Vzz_1e21_V_per_m2": 10.3, "asymmetry": 0.0, "isotope": "79Br", "quadrupole_coupling_size_MHz": 76.5, "highest_NQR_line_MHz": 38.3}, "Cl1": {"Vzz_1e21_V_per_m2": 9.28, "asymmetry": 0.0, "Vzz_axis": "along c (towards a neighbouring Ge)", "isotope": "35Cl", "quadrupole_coupling_size_MHz": 18.3, "highest_NQR_line_MHz": 9.17}, "Cl2": {"Vzz_1e21_V_per_m2": 11.3, "asymmetry": 0.11, "Vzz_axis": "at right angles to c (towards a neighbouring Ge)", "isotope": "35Cl", "quadrupole_coupling_size_MHz": 22.4, "highest_NQR_line_MHz": 11.2}}}, "structure": {"cell": {"a": 5.12, "c": 16.166}, "sites": [["Tl", "2a", 0, 0, 0], ["Tl", "2a", 0, 0, 0.2796], ["Ge", "2a", 0, 0, 0.6293], ["Br", "2a", 0, 0, 0.8079], ["Cl", "2a", 0, 0, 0.4719], ["Cl", "4b", 0, 0.5, 0.1338]], "relaxed_in": "r²SCAN+rVV10", "starting_structure": "a calculated one from the Open Quantum Materials Database"}, "ground_state": {"method": "r²SCAN+rVV10", "program": "dft", "energy_above_hull_meV_per_atom": 55, "magnetic_order": "none"}, "notes_on_the_results": {"notes": ["By Löwdin's projections, Cl1's p orbital along the axis of Vzz holds 1.67 electrons, and the two across it 1.88 each on average; Cl2's p orbital along the axis of Vzz holds 1.63 electrons, and the two across it 1.87 each on average. These counts move charge from anions to cations, so they compare only between sites with like neighbours, and to about 0.03 electron. In our tests such counts followed large changes of a gradient, but not always those of about 10%."]}, "run_times": {"this_property": ["r²SCAN+rVV10 single point with electric field gradients (7 atoms, 200 k-points): 28 s on 4 vCPUs (Intel Xeon).", "r²SCAN+rVV10 single point (7 atoms, 200 k-points): 29 s on 4 vCPUs (Intel Xeon).", "Together these used 3.8 vCPU-minutes."]}}